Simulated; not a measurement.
{"formula": "Fe3RhIr12", "space_group": "P4/mmm", "property": "Bader charges", "method": {"name": "r²SCAN, with Bader's analysis of the density", "program": "our DFT code", "known_error": "In our tests on over 100 crystals, our DFT code's and VASP's mean charges of an element differed by 0.01 e in the median, and by about 0.3 e at most, in perchlorates, where our DFT code's match a calculation with all the electrons."}, "notes": ["Sites are numbered by element in the order of the structure's list, and are given only where an element's atoms differ by 0.05 e or more.", "A Bader charge is not an oxidation state: in a salt it's usually smaller, and in an alloy it also counts how the atoms share the space.", "Our own script averages the atoms' charges, and gives any maximum of the density on a bond between two like atoms of a non-metal or metalloid to those atoms.", "Electrons between the atoms, as in an electride, count as an atom's unless the density has a maximum there.", "The values leave out spin–orbit coupling.", "The remaining notes are on the crystal's structure and ground state.", "r²SCAN puts the magnetic metals Cr, Fe and Co too low in energy beside many of their compounds, so one that has been made can seem unstable, most of all where that element is among its competing phases.", "r²SCAN can give a metal moments that are too large, or that the real one lacks, and can choose the wrong order."], "values": {"mean_charges_e": {"Fe": 0.91, "Rh": 0.19, "Ir": -0.24}, "charges_of_unlike_sites_e": {"Ir1": -0.32, "Ir2": -0.08, "Ir3": -0.29, "Ir4": -0.31, "Ir5": -0.18}, "mean_basin_volumes_Å3": {"Fe": 9.0, "Rh": 12.5, "Ir": 15.2}}, "structure": {"cell": {"a": 3.811, "c": 15.272}, "sites": [["Fe", "1a", 0, 0, 0], ["Fe", "2g", 0, 0, 0.248], ["Rh", "1b", 0, 0, 0.5], ["Ir", "1c", 0.5, 0.5, 0], ["Ir", "1d", 0.5, 0.5, 0.5], ["Ir", "2h", 0.5, 0.5, 0.2494], ["Ir", "4i", 0, 0.5, 0.1249], ["Ir", "4i", 0, 0.5, 0.3743]], "relaxed_in": "r²SCAN", "starting_structure": "a calculated one from the Alexandria database"}, "ground_state": {"method": "r²SCAN", "program": "our DFT code", "energy_above_hull_meV_per_atom": 31, "magnetic_order": "antiferromagnetic"}, "run_times": {"this_property": ["Our DFT code, r²SCAN single point with Bader charges (32 atoms, 352 k-points, spin-polarised): 3.5 min on 16 vCPUs (Intel Xeon)."]}}